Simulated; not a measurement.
{"formula": "FeGeF6", "space_group": "P-1", "property": "magnetic ground state among collinear orders", "method": {"name": "r²SCAN+U (U = 2.5 eV on Fe)", "program": "dft", "known_error": "On oxides and halides with a U in our tests, it told rightly whether a magnet has a net moment or is an antiferromagnet in 158 of 184, missed measured ordered moments by 0.3 μB on average, and gave an order to 10 of 11 that really have none. Its competing phases and elements may have used any of our builds. Put on one zero, their energies agreed within 0.13 meV per atom in nine of ten, but about one magnetic run in fifty ended in another state."}, "notes": ["The moments are spins alone, and a site's is that within a sphere whose radius is about 0.4 of its atom's shortest bond.", "In our tests on five chlorides and bromides, the gap in r²SCAN with a U was up to 1.5 eV too narrow. We have tested no fluoride, whose gap may be several eV too narrow."], "caution": "Some of these results are doubtful; see the notes after them.", "structure": {"cell": {"a": 4.952, "b": 4.975, "c": 5.347, "alpha": 62.94, "beta": 62.58, "gamma": 61.02}, "sites": [["Fe", "1a", 0, 0, 0], ["Ge", "1h", 0.5, 0.5, 0.5], ["F", "2i", 0.1418, 0.391, 0.7349], ["F", "2i", 0.267, 0.852, 0.276], ["F", "2i", 0.4024, 0.7268, 0.731]], "relaxed_in": "r²SCAN+U (U = 2.5 eV on Fe)", "starting_structure": "a calculated one from the Alexandria database"}, "values": {"magnetic_order": "antiferromagnetic", "kind_of_order_is_decided_in_this_method": true, "net_moment_μB_per_formula_unit": 0.0, "site_moments_μB": {"Fe": [3.5, -3.5]}, "list_of_orders": [{"order": "the ground state's order (spins opposed in all of the Fe–Fe pairs at 4.95 Å, all at 4.98 Å, half at 5.35 Å and all at 5.40 Å)", "energy_meV_per_magnetic_atom": -1.3}, {"order": "spins opposed in all of the Fe–Fe pairs at 4.95 Å, none at 4.98 Å, half at 5.35 Å and all at 5.40 Å", "energy_meV_per_magnetic_atom": -1.2}, {"order": "spins opposed in none of the Fe–Fe pairs at 4.95 Å, none at 4.98 Å, all at 5.35 Å and all at 5.40 Å", "energy_meV_per_magnetic_atom": -1.2}, {"order": "spins opposed in none of the Fe–Fe pairs at 4.95 Å, all at 4.98 Å, none at 5.35 Å and all at 5.40 Å", "energy_meV_per_magnetic_atom": -0.7}, {"order": "parallel spins", "energy_meV_per_magnetic_atom": 0}]}, "ground_state": {"method": "r²SCAN+U", "program": "dft", "energy_above_hull_meV_per_atom": 0}, "notes_on_the_results": {"notes": ["By their coarse meshes of k-points, the list's energies can be several meV off.", "Spins are opposed in all of the Fe–Fe pairs at 4.95 Å and in all at 4.98 Å. The spins form alternating (110) layers, 3.6 Å apart.", "This is the lowest state found from nine collinear starts. The list's distances and energies, per Fe, are from rougher runs with fewer k-points, on the structure relaxed from parallel spins. With the full k-points, and relaxed only where that promised a gain, this state lies 1.3 meV per Fe below parallel spins. Relaxing this order promised next to no gain, so its structure is the one to which the parallel start relaxed. The list leaves out further states, from −0.7 up.", "The electrons with a U may settle in several states, and this is the lowest that a search found in this cell."]}}